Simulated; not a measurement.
{"formula": "C26H26F2O2Ti", "space_group": "C2", "property": "spin–orbit splittings at the band edges", "method": {"name": "r²SCAN with spin–orbit coupling", "program": "dft", "known_error": "In our tests on 11 semiconductors with no atom heavier than tellurium, r²SCAN's split-off energies were typically 5% under the measured ones (in Carrier and Wei, arXiv:cond-mat/0403409), while its gaps are usually too narrow, and its spin splittings have had only one test against measurement (Sakano et al., arXiv:1205.3005)."}, "notes": ["The bands, and so the gap, were made self-consistent with spin–orbit coupling, with no atom moved.", "Coordinates of k are in the reciprocal axes of the conventional cell.", "The remaining notes are on the crystal's structure and ground state.", "In a crystal of molecules, the gap in r²SCAN+rVV10 was typically 35 to 45% narrower than by G₀W₀ in our tests."], "values": {"r²SCAN_gap_without_the_coupling_eV": 2.68, "r²SCAN_gap_with_the_coupling_eV": 2.68, "valence_top_at": "zone-boundary point k = (1, 0, −0.5)", "conduction_bottom_at": "near k = (0.17, 0.5, 0)", "valence_spin_splitting_meV": 0, "valence_spin_splitting_coefficient_α_eV_Å": "under 0.05", "conduction_spin_splitting_meV": 0, "conduction_spin_splitting_coefficient_α_eV_Å": "under 0.05"}, "structure": {"cell": {"a": 20.609, "b": 5.613, "c": 8.891, "beta": 91.21}, "sites": [["Ti", "2a", 0, -0.0019, 0], ["H", "4c", 0.049, 0.5791, 0.8097], ["H", "4c", 0.0528, 0.0816, 0.5335], ["H", "4c", 0.0586, 0.2285, 0.2818], ["H", "4c", 0.068, 0.5332, 0.0702], ["H", "4c", 0.0866, 0.194, 0.7016], ["H", "4c", 0.0786, 0.6529, 0.4573], ["H", "4c", 0.1354, 0.9372, 0.1298], ["H", "4c", 0.1675, 0.3541, 0.4469], ["H", "4c", 0.1653, 0.3716, 0.0202], ["H", "4c", 0.1814, 1.0236, 0.8085], ["H", "4c", 0.2071, 0.5761, 0.1425], ["H", "4c", 0.236, 0.8917, 0.384], ["H", "4c", 0.2508, 0.4102, 0.0065], ["C", "4c", 0.0107, 0.7104, 0.804], ["C", "4c", 0.0134, 0.9323, 0.7297], ["C", "4c", 0.0466, 0.0489, 0.2472], ["C", "4c", 0.0518, 0.6858, 0.1327], ["C", "4c", 0.0699, 0.0306, 0.6464], ["C", "4c", 0.0871, 0.8942, 0.1659], ["C", "4c", 0.1207, 0.668, 0.532], ["C", "4c", 0.1247, 0.8557, 0.6343], ["C", "4c", 0.1705, 0.5007, 0.5263], ["C", "4c", 0.1789, 0.8754, 0.7305], ["C", "4c", 0.2101, 0.4053, 0.0835], ["C", "4c", 0.2245, 0.519, 0.6213], ["C", "4c", 0.2286, 0.7075, 0.7236], ["O", "4c", 0.2166, 0.2145, 0.188], ["F", "4c", 0.063, 0.2166, 0.9461]], "relaxed_in": "r²SCAN+rVV10", "starting_structure": "a measured one from the Crystallography Open Database"}, "ground_state": {"method": "r²SCAN+rVV10", "program": "dft", "energy_above_hull_meV_per_atom": 191, "magnetic_order": "none"}, "notes_on_the_results": {"notes": ["Without the coupling, neither edge is a threefold level that lies clear of the other bands, so no split-off energy is given.", "Spins at the valence edge: the band's two branches lie within 1 meV of each other. Near the zone-boundary point k = (1, 0, −0.5) they have no splitting that is linear in k, or one with a coefficient under 0.05 eV Å.", "Spins at the conduction edge: the band's two branches lie within 1 meV of each other. Near the zone-boundary point k = (0.5, 0.5, 0) they have no splitting that is linear in k, or one with a coefficient under 0.05 eV Å."]}, "run_times": {"this_property": ["r²SCAN single point, 2 runs (57 atoms): 8 s (25 k-points) and 21 s (100 k-points) on 16 vCPUs (AMD EPYC).", "r²SCAN single point with band energies, 3 runs (57 atoms, 25 k-points): from 13 s (bands at 15 k-points) to 22 s (bands at 56 k-points) on 16 vCPUs (AMD EPYC), summing to 50 s.", "r²SCAN+SOC single point with band energies (57 atoms, 25 k-points, with a search for the band edges over many further k-points): 91 s on 16 vCPUs (AMD EPYC).", "Together these used 45 vCPU-minutes."]}}